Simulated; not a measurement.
{"material": "Ge/ZnSe₀.₆₈₇₅Te₀.₃₁₂₅ on GaAs(110)", "family": "junctions between semiconductors of different families", "design": {"substrate": "GaAs", "face": "110", "first": "Ge", "second": "ZnSe0.6875Te0.3125"}, "junction": "Ge/ZnSe₀.₆₈₇₅Te₀.₃₁₂₅ on GaAs(110)", "substrate": "GaAs", "face": "110", "method": "VASP. Each layer is strained to the substrate's lattice and relaxed in r²SCAN+rVV10. Its band edges are HSE06's, plus the shift that spin–orbit coupling gives the valence edge in r²SCAN. A superlattice of the two, relaxed in r²SCAN, lines them up. An alloy's conduction edge is the centre of its lowest unfolded valley. Its valence edge comes from the centre of its cell's three top levels, split again by the standard three-band formula, with its parents' calculated splitting under this strain and the cell's own strength of spin–orbit coupling.", "check_against_measurements": {"summary": "Against 14 measured junctions between families, the barrier for holes missed by 0.38 eV on average and by up to 0.75. Ten have germanium or its tin alloy as one side, six of them from one laboratory, and all ten steps came out too large in size. Only two join a III–V to a II–VI, and both came out about 0.2 eV too small. The other two, with silicon and copper chloride, came out 0.6 eV too small, and silicon-rich layers were left out of these rules after that was seen. Ten were measured on (001), where the offset depends on the interface's make-up, and all were calculated on (110). Barriers for electrons missed by 0.34 on average, their changes were no better than predicting none, and the gaps weren't scored.", "properties": {"barrier for holes": {"bar": "missed, with values 0.38 eV off on average against a bar of 0.34, though its error in a change is 0.17 where predicting no change has 0.49", "least_change_taken_as_resolved": "0.65 eV"}}, "failed": {"barrier for electrons": "an error in a change of 0.34 eV, against a bar of 0.17 and 0.33 for predicting no change"}}, "limits": "The atoms are at rest and the interfaces abrupt. Each layer is taken as coherent and uniform, whether or not it could be grown so. This method's gaps are mostly too small, by up to about 0.3 eV in cubic III–V compounds, 0.5 in cubic II–VI ones and 0.9 in ZnO, so it can close a narrow gap that is really open. Real interfaces between families mix and dope each other, which is left out. Against the centre of the top levels in cells of 256 atoms, in r²SCAN without spin–orbit coupling, an alloy's valence edge was mostly within 0.04 eV, but up to 0.12 too low in alloys of very unlike anions, whose highest, partly localised level lay up to 0.18 above it. The small cell also mixes the valleys, so the conduction edge can lie 0.3 eV above the cell's lowest level, and is then uncertain by about 0.1.", "definition": "A barrier is the step in energy that a carrier meets in passing from the first layer into the second, as the mean of the superlattice's two interfaces. For electrons it is the second layer's conduction edge less the first's, and for holes the first layer's valence edge less the second's.", "barriers_eV": {"HSE06": {"electrons": 0.241, "holes": 1.052}, "HSE06 with spin–orbit coupling": {"electrons": 0.241, "holes": 0.991}}, "alignment_as_calculated": "of type I, with both carriers in the first layer, though its smaller barrier is near enough to zero for the method's error to change the type", "first_layer": {"material": "Ge", "cell": "four atoms", "unstrained_a_by_Vegards_law_A": 5.65, "mean_strain_in_plane_percent": 0.02, "strain_along_growth_axis_percent": 0.04, "mean_tensile_stress_in_plane_GPa": -0.0, "mean_bond_lengths_A": {"Ge–Ge": 2.447}, "band_gap_eV": {"HSE06": 0.806, "HSE06 with spin–orbit coupling": 0.711}, "HSE06_valleys_above_conduction_edge_eV": {"L": [0.0, 0.0, -0.0, -0.0], "Γ": [0.08], "Δ": [0.24, 0.24, 0.24], "X": [0.44, 0.44, 0.44]}, "r2SCAN_splitting_of_top_two_valence_bands_eV": 0.002, "structure_before_relaxing": {"cell_A": [[3.996, 0.0, 0.0], [0.0, 5.651, 0.0], [0.0, 0.0, 3.995]], "symbols": ["Ge", "Ge", "Ge", "Ge"], "positions_A": [[0.0, 0.0, 0.999], [0.0, 1.413, 2.996], [1.998, 2.826, 2.996], [1.998, 4.238, 0.999]]}, "structure_after_relaxing": {"cell_A": [[3.996, 0.0, 0.0], [0.0, 5.651, 0.0], [0.0, 0.0, 3.997]], "symbols": ["Ge", "Ge", "Ge", "Ge"], "positions_A": [[0.0, 0.0, 0.999], [-0.0, 1.413, 2.998], [1.998, 2.826, 2.998], [1.998, 4.238, 0.999]]}}, "second_layer": {"material": "ZnSe0.6875Te0.3125", "cell": "one special quasirandom structure of 32 atoms", "unstrained_a_by_Vegards_law_A": 5.785, "mean_strain_in_plane_percent": -2.32, "strain_along_growth_axis_percent": 1.95, "mean_tensile_stress_in_plane_GPa": -2.7, "mean_bond_lengths_A": {"Zn–Se": 2.443, "Zn–Te": 2.579}, "band_gap_eV": {"HSE06": 2.099, "HSE06 with spin–orbit coupling": 1.943}, "HSE06_valleys_above_conduction_edge_eV": {"Γ": [0.0], "L": [1.13, 1.13, 0.76, 0.74], "X": [1.14, 1.14, 0.84], "Δ": [1.23, 1.23, 0.94]}, "splitting_of_top_two_valence_bands_from_its_parents_under_this_strain_eV": 0.149, "small_cells_own_highest_level_above_the_valence_edge_eV": 0.044, "structure_before_relaxing": {"cell_A": [[7.992, 0.0, 0.0], [0.0, 11.302, 0.0], [0.0, 0.0, 8.297]], "symbols": ["Zn", "Se", "Zn", "Se", "Zn", "Te", "Zn", "Se", "Zn", "Se", "Zn", "Se", "Zn", "Se", "Zn", "Te", "Zn", "Se", "Zn", "Se", "Zn", "Se", "Zn", "Se", "Zn", "Se", "Zn", "Te", "Zn", "Te", "Zn", "Te"], "positions_A": [[0.0, 0.0, 1.037], [0.0, 1.413, 3.111], [1.998, 2.826, 3.111], [1.998, 4.238, 1.037], [0.0, 0.0, 5.186], [0.0, 1.413, 7.26], [1.998, 2.826, 7.26], [1.998, 4.238, 5.186], [0.0, 5.651, 1.037], [0.0, 7.064, 3.111], [1.998, 8.476, 3.111], [1.998, 9.889, 1.037], [0.0, 5.651, 5.186], [0.0, 7.064, 7.26], [1.998, 8.476, 7.26], [1.998, 9.889, 5.186], [3.996, 0.0, 1.037], [3.996, 1.413, 3.111], [5.994, 2.826, 3.111], [5.994, 4.238, 1.037], [3.996, 0.0, 5.186], [3.996, 1.413, 7.26], [5.994, 2.826, 7.26], [5.994, 4.238, 5.186], [3.996, 5.651, 1.037], [3.996, 7.064, 3.111], [5.994, 8.476, 3.111], [5.994, 9.889, 1.037], [3.996, 5.651, 5.186], [3.996, 7.064, 7.26], [5.994, 8.476, 7.26], [5.994, 9.889, 5.186]]}, "structure_after_relaxing": {"cell_A": [[7.992, 0.0, 0.0], [0.0, 11.302, 0.0], [0.0, 0.0, 8.341]], "symbols": ["Zn", "Se", "Zn", "Se", "Zn", "Te", "Zn", "Se", "Zn", "Se", "Zn", "Se", "Zn", "Se", "Zn", "Te", "Zn", "Se", "Zn", "Se", "Zn", "Se", "Zn", "Se", "Zn", "Se", "Zn", "Te", "Zn", "Te", "Zn", "Te"], "positions_A": [[0.091, 0.047, 1.146], [0.012, 1.493, 3.097], [1.996, 2.881, 3.126], [1.994, 4.214, 1.073], [0.004, 0.142, 5.091], [0.013, 1.465, 7.31], [2.082, 2.986, 7.294], [1.99, 4.216, 5.178], [0.001, 5.616, 1.05], [0.018, 6.952, 3.114], [2.0, 8.39, 3.04], [2.006, 9.869, 1.08], [0.009, 5.638, 5.208], [0.027, 6.945, 7.314], [1.907, 8.496, 7.395], [2.002, 9.859, 5.185], [3.91, 0.11, 1.054], [3.981, 1.474, 3.117], [5.992, 2.86, 3.118], [6.002, 4.21, 1.075], [3.986, 0.198, 5.223], [3.979, 1.479, 7.324], [5.908, 2.954, 7.31], [5.996, 4.216, 5.184], [4.001, 5.561, 1.14], [3.971, 6.958, 3.111], [5.985, 8.3, 3.121], [5.988, 9.869, 1.075], [3.983, 5.586, 5.112], [3.982, 6.961, 7.311], [6.1, 8.414, 7.298], [5.986, 9.869, 5.176]]}}, "superlattice_before_relaxing": {"cell_A": [[7.992, 0.0, 0.0], [0.0, 11.302, 0.0], [0.0, 0.0, 32.669]], "symbols": ["Ge", "Ge", "Ge", "Ge", "Ge", "Ge", "Ge", "Ge", "Ge", "Ge", "Ge", "Ge", "Ge", "Ge", "Ge", "Ge", "Ge", "Ge", "Ge", "Ge", "Ge", "Ge", "Ge", "Ge", "Ge", "Ge", "Ge", "Ge", "Ge", "Ge", "Ge", "Ge", "Ge", "Ge", "Ge", "Ge", "Ge", "Ge", "Ge", "Ge", "Ge", "Ge", "Ge", "Ge", "Ge", "Ge", "Ge", "Ge", "Ge", "Ge", "Ge", "Ge", "Ge", "Ge", "Ge", "Ge", "Ge", "Ge", "Ge", "Ge", "Ge", "Ge", "Ge", "Ge", "Zn", "Se", "Zn", "Se", "Zn", "Te", "Zn", "Se", "Zn", "Se", "Zn", "Se", "Zn", "Se", "Zn", "Te", "Zn", "Se", "Zn", "Se", "Zn", "Se", "Zn", "Se", "Zn", "Se", "Zn", "Te", "Zn", "Te", "Zn", "Te", "Zn", "Se", "Zn", "Se", "Zn", "Te", "Zn", "Se", "Zn", "Se", "Zn", "Se", "Zn", "Se", "Zn", "Te", "Zn", "Se", "Zn", "Se", "Zn", "Se", "Zn", "Se", "Zn", "Se", "Zn", "Te", "Zn", "Te", "Zn", "Te"], "positions_A": [[0.0, 0.0, 0.999], [0.0, 1.413, 2.998], [1.998, 2.826, 2.998], [1.998, 4.238, 0.999], [0.0, 0.0, 4.996], [0.0, 1.413, 6.994], [1.998, 2.826, 6.994], [1.998, 4.238, 4.996], [0.0, 0.0, 8.993], [0.0, 1.413, 10.991], [1.998, 2.826, 10.991], [1.998, 4.238, 8.993], [0.0, 0.0, 12.99], [0.0, 1.413, 14.988], [1.998, 2.826, 14.988], [1.998, 4.238, 12.99], [0.0, 5.651, 0.999], [0.0, 7.064, 2.998], [1.998, 8.477, 2.998], [1.998, 9.889, 0.999], [0.0, 5.651, 4.996], [0.0, 7.064, 6.994], [1.998, 8.477, 6.994], [1.998, 9.889, 4.996], [0.0, 5.651, 8.993], [0.0, 7.064, 10.991], [1.998, 8.477, 10.991], [1.998, 9.889, 8.993], [0.0, 5.651, 12.99], [0.0, 7.064, 14.988], [1.998, 8.477, 14.988], [1.998, 9.889, 12.99], [3.996, 0.0, 0.999], [3.996, 1.413, 2.998], [5.994, 2.826, 2.998], [5.994, 4.238, 0.999], [3.996, 0.0, 4.996], [3.996, 1.413, 6.994], [5.994, 2.826, 6.994], [5.994, 4.238, 4.996], [3.996, 0.0, 8.993], [3.996, 1.413, 10.991], [5.994, 2.826, 10.991], [5.994, 4.238, 8.993], [3.996, 0.0, 12.99], [3.996, 1.413, 14.988], [5.994, 2.826, 14.988], [5.994, 4.238, 12.99], [3.996, 5.651, 0.999], [3.996, 7.064, 2.998], [5.994, 8.477, 2.998], [5.994, 9.889, 0.999], [3.996, 5.651, 4.996], [3.996, 7.064, 6.994], [5.994, 8.477, 6.994], [5.994, 9.889, 4.996], [3.996, 5.651, 8.993], [3.996, 7.064, 10.991], [5.994, 8.477, 10.991], [5.994, 9.889, 8.993], [3.996, 5.651, 12.99], [3.996, 7.064, 14.988], [5.994, 8.477, 14.988], [5.994, 9.889, 12.99], [0.091, 0.047, 17.133], [0.012, 1.493, 19.085], [1.996, 2.881, 19.113], [1.994, 4.214, 17.061], [0.004, 0.142, 21.079], [0.013, 1.465, 23.298], [2.082, 2.986, 23.282], [1.99, 4.216, 21.166], [0.001, 5.616, 17.037], [0.018, 6.952, 19.101], [2.0, 8.39, 19.028], [2.006, 9.869, 17.068], [0.009, 5.638, 21.196], [0.027, 6.945, 23.301], [1.907, 8.496, 23.383], [2.002, 9.859, 21.172], [3.91, 0.11, 17.041], [3.981, 1.474, 19.105], [5.992, 2.86, 19.106], [6.002, 4.21, 17.063], [3.986, 0.198, 21.21], [3.979, 1.479, 23.311], [5.908, 2.954, 23.297], [5.996, 4.216, 21.171], [4.001, 5.561, 17.128], [3.971, 6.958, 19.099], [5.985, 8.3, 19.108], [5.988, 9.869, 17.063], [3.983, 5.586, 21.1], [3.982, 6.961, 23.298], [6.1, 8.414, 23.285], [5.986, 9.869, 21.163], [0.091, 0.047, 25.474], [0.012, 1.493, 27.425], [1.996, 2.881, 27.454], [1.994, 4.214, 25.401], [0.004, 0.142, 29.42], [0.013, 1.465, 31.639], [2.082, 2.986, 31.622], [1.99, 4.216, 29.506], [0.001, 5.616, 25.378], [0.018, 6.952, 27.442], [2.0, 8.39, 27.368], [2.006, 9.869, 25.408], [0.009, 5.638, 29.536], [0.027, 6.945, 31.642], [1.907, 8.496, 31.723], [2.002, 9.859, 29.513], [3.91, 0.11, 25.382], [3.981, 1.474, 27.445], [5.992, 2.86, 27.446], [6.002, 4.21, 25.403], [3.986, 0.198, 29.551], [3.979, 1.479, 31.652], [5.908, 2.954, 31.638], [5.996, 4.216, 29.512], [4.001, 5.561, 25.469], [3.971, 6.958, 27.439], [5.985, 8.3, 27.449], [5.988, 9.869, 25.403], [3.983, 5.586, 29.44], [3.982, 6.961, 31.639], [6.1, 8.414, 31.626], [5.986, 9.869, 29.504]]}, "superlattice_after_relaxing": {"cell_A": [[7.992, 0.0, 0.0], [0.0, 11.302, 0.0], [0.0, 0.0, 32.669]], "symbols": ["Ge", "Ge", "Ge", "Ge", "Ge", "Ge", "Ge", "Ge", "Ge", "Ge", "Ge", "Ge", "Ge", "Ge", "Ge", "Ge", "Ge", "Ge", "Ge", "Ge", "Ge", "Ge", "Ge", "Ge", "Ge", "Ge", "Ge", "Ge", "Ge", "Ge", "Ge", "Ge", "Ge", "Ge", "Ge", "Ge", "Ge", "Ge", "Ge", "Ge", "Ge", "Ge", "Ge", "Ge", "Ge", "Ge", "Ge", "Ge", "Ge", "Ge", "Ge", "Ge", "Ge", "Ge", "Ge", "Ge", "Ge", "Ge", "Ge", "Ge", "Ge", "Ge", "Ge", "Ge", "Zn", "Se", "Zn", "Se", "Zn", "Te", "Zn", "Se", "Zn", "Se", "Zn", "Se", "Zn", "Se", "Zn", "Te", "Zn", "Se", "Zn", "Se", "Zn", "Se", "Zn", "Se", "Zn", "Se", "Zn", "Te", "Zn", "Te", "Zn", "Te", "Zn", "Se", "Zn", "Se", "Zn", "Te", "Zn", "Se", "Zn", "Se", "Zn", "Se", "Zn", "Se", "Zn", "Te", "Zn", "Se", "Zn", "Se", "Zn", "Se", "Zn", "Se", "Zn", "Se", "Zn", "Te", "Zn", "Te", "Zn", "Te"], "positions_A": [[0.001, 0.016, 1.182], [0.003, 1.571, 3.054], [1.997, 2.971, 3.017], [2.015, 4.288, 0.965], [0.003, 0.142, 5.036], [0.004, 1.565, 7.021], [2.0, 2.977, 7.019], [2.002, 4.379, 5.015], [0.003, 0.146, 9.009], [-0.0, 1.549, 11.007], [2.001, 2.954, 11.014], [2.002, 4.382, 9.022], [0.002, 0.159, 13.012], [0.024, 1.463, 15.076], [2.0, 2.87, 14.893], [2.002, 4.403, 12.989], [0.001, 5.662, 1.097], [0.002, 7.239, 2.986], [2.005, 8.65, 3.028], [1.984, 9.932, 0.949], [0.004, 5.794, 4.981], [0.004, 7.204, 6.993], [2.002, 8.619, 7.03], [2.0, 10.034, 5.037], [0.004, 5.796, 8.998], [-0.001, 7.208, 10.997], [2.002, 8.617, 11.027], [2.0, 10.035, 9.027], [0.007, 5.804, 13.0], [0.009, 7.086, 15.078], [2.0, 8.499, 14.915], [2.0, 10.053, 13.02], [3.997, 0.025, 1.056], [3.999, 1.563, 2.983], [6.001, 2.972, 3.013], [5.978, 4.286, 0.955], [3.999, 0.142, 4.994], [3.998, 1.564, 6.996], [5.998, 2.976, 7.023], [5.995, 4.379, 5.016], [4.0, 0.146, 8.998], [4.002, 1.548, 11.007], [5.998, 2.966, 11.03], [5.997, 4.384, 9.028], [3.999, 0.159, 13.025], [3.976, 1.461, 15.102], [5.996, 2.831, 14.936], [5.996, 4.392, 13.031], [3.998, 5.657, 1.222], [3.998, 7.246, 3.061], [5.991, 8.65, 3.035], [6.011, 9.933, 0.964], [3.998, 5.794, 5.027], [3.998, 7.205, 7.019], [5.996, 8.615, 7.02], [5.998, 10.035, 5.036], [3.998, 5.795, 9.011], [4.003, 7.209, 10.998], [5.996, 8.627, 10.996], [5.998, 10.037, 9.004], [3.995, 5.804, 12.989], [3.992, 7.09, 15.053], [5.997, 8.452, 14.83], [5.997, 10.048, 12.987], [0.105, 0.048, 16.992], [0.013, 1.365, 19.063], [2.003, 2.749, 19.094], [2.0, 4.142, 17.037], [0.006, 0.009, 21.053], [0.008, 1.317, 23.282], [2.076, 2.835, 23.27], [1.99, 4.073, 21.156], [-0.003, 5.612, 16.972], [0.013, 6.785, 19.144], [1.99, 8.215, 19.009], [2.002, 9.761, 17.076], [0.009, 5.489, 21.224], [0.023, 6.814, 23.303], [1.906, 8.36, 23.341], [1.999, 9.719, 21.13], [3.902, 0.058, 17.043], [3.98, 1.343, 19.156], [5.985, 2.724, 19.101], [5.994, 4.133, 17.06], [3.978, 0.057, 21.236], [3.977, 1.337, 23.32], [5.907, 2.81, 23.274], [5.993, 4.079, 21.161], [4.003, 5.602, 16.92], [3.967, 6.787, 19.065], [5.982, 8.123, 19.094], [5.997, 9.79, 17.093], [3.979, 5.444, 21.081], [3.98, 6.827, 23.275], [6.096, 8.283, 23.252], [5.983, 9.735, 21.124], [0.084, -0.096, 25.46], [0.012, 1.357, 27.41], [1.999, 2.748, 27.42], [1.991, 4.081, 25.374], [-0.002, -0.021, 29.391], [-0.002, 1.393, 31.588], [2.098, 2.935, 31.67], [1.99, 4.066, 29.478], [-0.007, 5.478, 25.366], [0.01, 6.808, 27.425], [1.988, 8.246, 27.311], [2.0, 9.728, 25.364], [0.003, 5.477, 29.506], [0.003, 6.889, 31.583], [1.888, 8.468, 31.74], [1.997, 9.707, 29.445], [3.91, -0.04, 25.372], [3.976, 1.333, 27.42], [5.984, 2.716, 27.397], [5.995, 4.074, 25.369], [3.985, 0.027, 29.503], [3.997, 1.364, 31.583], [5.892, 2.945, 31.646], [5.991, 4.072, 29.444], [3.999, 5.429, 25.448], [3.961, 6.814, 27.431], [5.976, 8.155, 27.433], [5.986, 9.721, 25.385], [3.982, 5.434, 29.435], [4.002, 6.942, 31.595], [6.117, 8.468, 31.768], [5.985, 9.713, 29.49]]}, "run_times": ["r²SCAN+rVV10 relaxation of a strained layer in VASP, 2 runs (4 to 32 atoms): 121 to 1,729 s each on 16 vCPUs (AMD EPYC, Intel Xeon).", "r²SCAN and HSE06 levels of a strained layer in VASP, 2 runs (4 to 32 atoms): 413 to 1,517 s each on 16 vCPUs (AMD EPYC, Intel Xeon).", "r²SCAN levels of a strained layer, without and with spin–orbit coupling, in VASP, 2 runs (4 to 32 atoms): 45 to 890 s each on 16 vCPUs (AMD EPYC).", "r²SCAN relaxation of the superlattice in VASP (128 atoms): 2,730 s on 60 vCPUs (Intel Xeon)."]}